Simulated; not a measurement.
{"formula": "MgMnTeO6", "space_group": "P312", "property": "relaxed structure and formation energy", "method": {"name": "r²SCAN+U (U = 1.7 eV on Mn)", "program": "dft", "known_error": "On oxides and halides with a U in our tests, it missed measured formation enthalpies by 0.03 eV per atom and volumes by 1% on average. Its competing phases and elements may have used any of our builds. Put on one zero, their energies agreed within 0.13 meV per atom in nine of ten, but about one magnetic run in fifty ended in another state."}, "notes": ["A learned potential took the relaxation's first steps, and DFT finished it. No distortion of lower symmetry was looked for, except any that an order of spins or orbitals brings, so the crystal may be unstable against one.", "The values with spin–orbit coupling rest on a further run, with no atom moved and the spins started along c. All the others leave it out.", "The hull is built from a list of measured and predicted phases of these elements, in the same method. Most of those were relaxed by a learned potential and then loosely by DFT, which in a few left the potential's cell as it was.", "The energies of the metals with a U, and of O₂, F₂ and Cl₂, each have a shift that is fitted to measured formation enthalpies.", "The formation energy is relative to hcp Mg, Mn's fitted energy, trigonal Te and O₂'s fitted energy.", "Its gap is called direct or indirect in the zone of the magnetic cell, which is twice as large as the crystal's primitive cell and folds its bands.", "In our tests on oxides, the gap in r²SCAN with a U missed measured ones by 0.5 eV on average, and was about as often too wide as too narrow.", "r²SCAN+U can choose the wrong magnetic order, or give one to a crystal that really has none."], "values": {"formation_energy_eV_per_atom": -1.878, "energy_above_hull_meV_per_atom": 0, "band_gap_eV": 2.6, "gap_is_direct": false, "least_direct_gap_eV": 2.84, "density_g_per_cm3": 5.18, "volume_Å3_per_atom": 10.78, "magnetic_order": "antiferromagnetic", "kind_of_order_is_decided_in_this_method": true, "net_moment_μB_per_formula_unit": 0.0, "formation_energy_with_spin_orbit_eV_per_atom": -1.87, "band_gap_with_spin_orbit_eV": 2.6, "dimensions_of_bonding": 3, "is_polar": false, "nearest_neighbours_Å": {"Mn–O": 1.9, "Te–O": 1.92, "Mg–O": 2.15}, "neighbours": {"Mg": "6 O at 2.15 Å [MgO₆ octahedron]", "Mn": "6 O at 1.90 Å [MnO₆ octahedron, angles 83 to 93°]", "Te": "6 O at 1.92 Å [TeO₆ octahedron, angles 82 to 93°]", "O": "1 Mn at 1.90 Å, 1 Te at 1.92 Å and 1 Mg at 2.15 Å"}, "shortest_distances_of_other_pairs_Å": {"Mg–Mn": 3.66}, "lowest_mixture_of_other_formulas": [{"formula": "MgTeO4", "space_group": "P2/c", "share_of_atoms": 0.667, "formation_energy_eV_per_atom": -1.873, "structure_is_from": "the Materials Project"}, {"formula": "MnO2", "space_group": "P4_2/mnm", "share_of_atoms": 0.333, "formation_energy_eV_per_atom": -1.836, "structure_is_from": "the Materials Project"}], "energy_above_that_mixture_meV_per_atom": -17}, "structure": {"cell": {"a": 4.97, "c": 4.535}, "sites": [["Mg", "1a", 0, 0, 0], ["Mn", "1d", "1/3", "2/3", 0.5], ["Te", "1f", "2/3", "1/3", 0.5], ["O", "6l", 0.0035, 0.3578, 0.7298]], "relaxed_in": "r²SCAN+U (U = 1.7 eV on Mn)", "before_relaxation": {"source": "a calculated one, made by putting other elements into a structure from the Materials Project or the Crystallography Open Database and relaxing it with the learned potential PET-OMat", "space_group": "P312", "cell": {"a": 5.035, "c": 4.608}, "sites": [["Mg", "1a", 0, 0, 0], ["Mn", "1d", "1/3", "2/3", 0.5], ["Te", "1f", "2/3", "1/3", 0.5], ["O", "6l", 0.0034, 0.3578, 0.73]]}}, "notes_on_the_results": {"notes": ["Through its 6 O, Mg shares corners with 6 Mn and 6 Te. Through its 6 O, Mn shares edges with 3 Te, and corners with 6 Mg. Through its 6 O, Te shares edges with 3 Mn, and corners with 6 Mg.", "Another structure of this formula, one from Alexandria in space group P-31c, lies 1 meV per atom below the crystal, which counts as a tie, and has nearly the same volume.", "Occupations of the d shells' natural orbitals, out of 1 for each spin, with U = 1.7 eV on Mn: Mn, majority 0.99 × 3, 0.48 × 2 and minority 0.33 × 2, 0.13 × 2, 0.12."]}, "run_times": {"relaxation_and_ground_state": ["The learned potential PET-OMat, first guess at the structure, which DFT may not use (9 atoms): 9 s on 4 vCPUs (AMD EPYC).", "r²SCAN+U single point, 11 runs: from 3 s (9 atoms, 80 k-points, light settings) to 2.5 min (36 atoms, 128 k-points, spin-polarised) on 4 vCPUs, summing to 4.9 min.", "r²SCAN+U single point, 2 runs (36 atoms, 32 k-points, spin-polarised, light settings): 9 to 11 s each on 16 vCPUs (AMD EPYC).", "r²SCAN+U relaxation (9 atoms, 5×5×5 k-mesh, spin-polarised, 6 steps): 15 s on 4 vCPUs (Intel Xeon 6975P-C).", "r²SCAN+U single point with band energies (18 atoms, 256 k-points, bands at 105 k-points, spin-polarised): 4 s on one H100 GPU.", "r²SCAN+U single point with band energies, 2 runs (18 atoms, spin-polarised): 19 s (32 k-points, bands at 12 k-points) and 49 s (256 k-points, bands at 57 k-points) on 4 vCPUs (AMD EPYC).", "r²SCAN+U single point with band energies (18 atoms, 256 k-points, bands at 34 k-points, spin-polarised): 19 s on 16 vCPUs (AMD EPYC).", "r²SCAN+U+SOC single point with band energies (18 atoms, 32 k-points, bands at 12 k-points): 3.7 min on 4 vCPUs (Intel Xeon 6975P-C).", "Together these used 51 vCPU-minutes and 4 s of an H100."]}}